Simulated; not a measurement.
{"formula": "TmCuGe", "space_group": "P6_3/mmc", "property": "band gap", "method": {"name": "HSE06, without phonons or spin–orbit coupling", "program": "our DFT code", "known_error": "In our tests HSE06 closed several narrow gaps, of up to 0.3 eV, and an optical one of 0.75 eV. A zero can also be false where the real crystal has a lower symmetry."}, "notes": ["The remaining notes are on the crystal's structure and ground state.", "A real form can lie above another if it is made at high pressure or temperature. DFT can also misrank two forms, as r²SCAN puts rutile above anatase, and hcp Co above bcc.", "Tm is calculated as trivalent, with its 4f electrons held in the core, so their moment and levels are left out. Its PAW file is pslibrary's, regenerated with an added f projector that was set by agreement with VASP."], "caution": "The crystal's structure or ground state is in some doubt; see the notes after the results.", "structure": {"cell": {"a": 4.153, "c": 7.331}, "sites": [["Tm", "2a", 0, 0, 0], ["Cu", "2c", "1/3", "2/3", 0.25], ["Ge", "2d", "1/3", "2/3", 0.75]], "relaxed_in": "r²SCAN", "starting_structure": "a calculated one from the Materials Project"}, "values": {"band_gap_eV": 0.0}, "ground_state": {"method": "r²SCAN", "program": "our DFT code", "energy_above_hull_meV_per_atom": 12, "band_gap_eV": 0.0, "magnetic_order_without_4f_moments": "none"}, "notes_on_the_results": {"notes": ["The remaining notes are on the crystal's structure and ground state.", "The crystal lies 12 meV per atom above another structure of this formula, one built by analogy with a form of ErCuGe, in space group P6_3mc."]}, "run_times": {"this_property": ["Our DFT code, HSE06 single point with band energies (6 atoms, 196 k-points, bands at 3 k-points): 77 s on 16 vCPUs (AMD EPYC)."]}}